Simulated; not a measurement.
{"formula": "Rb2HgF6", "space_group": "Fm-3m", "property": "electric field gradients and quadrupole couplings", "method": {"name": "r²SCAN", "program": "dft", "known_error": "In our tests on 74 crystals, none a known magnet or with a U, 83 quadrupole couplings lay typically 10% from the measured ones, but small ones can be far off, and in four salts with nearly degenerate d orbitals Fe's Mössbauer splittings were mostly 1.6 to 3 times too large."}, "notes": ["The gradients are for atoms at rest. Vzz is the tensor's principal value of largest size.", "Spin–orbit coupling is left out, which can move the gradients at and beside Hg. In our tests it moved some heavy elements' by next to nothing, and Bi's in Bi₂Se₃ by over half.", "The gradients are those of the magnetic state, whose order, uneven filling of the orbitals or slight distortion can give a site a gradient or an asymmetry that the structure's symmetry forbids. Where it makes a site's atoms differ, the largest is given.", "The remaining notes are on the crystal's structure and ground state.", "r²SCAN can choose the wrong magnetic order, or give one to a crystal that really has none."], "structure": {"cell": {"a": 8.693}, "sites": [["Rb", "8c", 0.25, 0.25, 0.25], ["Hg", "4a", 0, 0, 0], ["F", "24e", 0.2384, 0, 0]], "relaxed_in": "r²SCAN", "starting_structure": "a calculated one, made by putting other elements into a structure from the Materials Project or the Crystallography Open Database and relaxing it with the learned potential PET-OMat"}, "values": {"sites": {"Rb": {"Vzz_1e21_V_per_m2": 0.0}, "Hg": {"Vzz_1e21_V_per_m2": null}, "F": {"Vzz_1e21_V_per_m2": 20.0, "asymmetry": 0.0, "Vzz_axis": "along ⟨100⟩ (towards a neighbouring Hg)"}}}, "ground_state": {"method": "r²SCAN", "program": "dft", "energy_above_hull_meV_per_atom": 22, "magnetic_order": "antiferromagnetic"}, "notes_on_the_results": {"notes": ["In 10²¹ V/m², Vzz comes out as +0.07 (asymmetry 0.00) at Hg. That isn't given as a value, since this run lacks the harder PAW data that we use for that element.", "Among the atoms of F, Vzz lies along 3 different directions.", "By Löwdin's projections, F's p orbital along the axis of Vzz holds 1.66 electrons, and the two across it 1.97 each on average. These counts move charge from anions to cations, so they compare only between sites with like neighbours, and to about 0.03 electron. In our tests such counts followed large changes of a gradient, but not always those of about 10%.", "The remaining notes are on the crystal's structure and ground state.", "The crystal lies 22 meV per atom above another structure of this formula, one from OQMD in space group P-3m1.", "At its size, the gap in r²SCAN is typically 20 to 40% too narrow, by our tests, and can be under half the real one."]}, "run_times": {"this_property": ["r²SCAN single point with electric field gradients (18 atoms, 108 k-points, spin-polarised): 61 s on 4 vCPUs (Intel Xeon).", "r²SCAN single point (18 atoms, 108 k-points, spin-polarised): 65 s on 4 vCPUs (Intel Xeon).", "Together these used 8.4 vCPU-minutes."]}}